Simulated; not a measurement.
{"formula": "LaAu4Si2", "space_group": "Cmmm", "property": "core-level binding energy in X-ray photoemission", "of": {"line": "La 3d5/2"}, "method": {"name": "HSE06 without the valence electrons' spin–orbit coupling, with a core electron lifted to the Fermi level on one atom in a supercell of 42 atoms, and the valence electrons relaxed (ΔSCF)", "program": "dft", "known_error": "In our tests without moments, this calculation in HSE06 put 15 measured lines of elements past Ti too low by 0.4 to 2.8 eV, so only differences between one element's crystals should be set against measurements."}, "notes": ["A real line of La is often split, since a hole can change the filling of the f shell or couple to it, and this gives only one energy for it.", "The energies are the calculation's own, with no measured line to set their scale. In the supercell, the DFT code's search for a lower state of the electrons was off. Satellites, vibrations and surfaces are left out."], "structure": {"cell": {"a": 4.422, "b": 13.626, "c": 4.437}, "sites": [["La", "2a", 0, 0, 0], ["Au", "4i", 0, 0.3246, 0], ["Au", "4j", 0, 0.1753, 0.5], ["Si", "4j", 0, 0.4111, 0.5]], "relaxed_in": "r²SCAN", "starting_structure": "a calculated one from the Alexandria database"}, "values": {"binding_energy_from_the_fermi_level_eV": 826.82, "counted_from": "the Fermi level"}, "ground_state": {"method": "r²SCAN", "program": "dft", "energy_above_hull_meV_per_atom": 0, "magnetic_order": "none"}, "run_times": {"this_property": ["HSE06 single point (7 atoms, 192 k-points): 28 s on 16 vCPUs (AMD EPYC).", "HSE06 ΔSCF core-level binding energy from a ground state and a spin-polarised core-hole run (42 atoms, 32 k-points): 52 min on 32 vCPUs (Intel Xeon).", "r²SCAN single point (7 atoms, 192 k-points): 8 s on 4 vCPUs (AMD EPYC).", "r²SCAN ΔSCF core-level binding energy from a ground state and a spin-polarised core-hole run, with its SCF unconverged (42 atoms, 32 k-points): 8.6 min on 16 vCPUs (AMD EPYC).", "Together these used 30 vCPU-hours."]}}